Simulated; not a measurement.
{"formula": "BaAuP", "space_group": "P6_3/mmc", "property": "Seebeck coefficient against doping and temperature", "of": {"carriers": "electrons"}, "method": {"name": "Boltzmann equation at a constant relaxation time, on r²SCAN's bands with spin–orbit coupling and without rVV10", "program": "The DFT code and BoltzTraP2 26.3.1", "known_error": "In our tests on six undoped semimetals at 300 K, it had the wrong sign in four, and missed the measured coefficients by 9 to 177 μV/K. In later tests with the DFT code on ScAs and WSi₂, whose bands overlap by over 1 eV, it had the right signs, and missed their small coefficients by up to 7 μV/K. Our only test on a doped crystal whose bands overlap by over 0.1 eV in r²SCAN was Cu₃SbSe₄, which is really a semiconductor, and there it missed measured coefficients by up to 340 μV/K. Our checks add no k-points between the lines that a note describes, so a value can occasionally be off by several times what they show, above all where many bands cross near an edge, as in a supercell."}, "notes": ["Each mass is that of one parabolic band with as many electrons and the same conductivity or Seebeck coefficient. Those are of the electrons alone, and count the undoped crystal's own among them.", "The values without an axis are for grains of all orientations side by side.", "While one sign of carrier conducts, the coefficient depends on how the relaxation time changes with energy, and not on its length. The second set of values has scattering in proportion to the density of states, which in doped crystals missed measurements by more, nearly always falling short, and sometimes had the wrong sign. Among undoped semimetals it had the measured sign in CoSi, NbP, NbAs, TaAs and ScAs, but on r²SCAN's bands not in Fe₂VAl.", "Doping only moves the Fermi level in the static crystal's bands, which is crude at 10²¹ per cm³. Phonon drag and polarons are left out, and whether the crystal can be so doped or so heated isn't calculated."], "caution": "Some of these results are doubtful; see the notes after them.", "structure": {"cell": {"a": 4.408, "c": 9.038}, "sites": [["Ba", "2a", 0, 0, 0], ["Au", "2c", "1/3", "2/3", 0.25], ["P", "2d", "1/3", "2/3", 0.75]], "relaxed_in": "r²SCAN+rVV10", "starting_structure": "a calculated one from the Materials Project"}, "values": {"net_doping_per_cm3": [1e+18, 1e+19, 1e+20, 1e+21], "seebeck_coefficient_microvolt_per_K": {"300 K": [-28, -29, -36, -32], "600 K": [-35, -37, -50, -57], "900 K": [-32, -34, -49, -76]}, "seebeck_coefficient_with_scattering_by_density_of_states_microvolt_per_K": {"300 K": [-3, -4, -12, -10], "600 K": [12, 11, 0, -14], "900 K": [21, 20, 13, -12]}, "seebeck_coefficient_by_axis_microvolt_per_K": {"a": {"300 K": [-24, -25, -33, -33], "600 K": [-27, -28, -43, -58], "900 K": [-20, -22, -39, -76]}, "c": {"300 K": [-53, -53, -48, -26], "600 K": [-94, -94, -88, -53], "900 K": [-122, -122, -117, -79]}}, "conductivity_over_relaxation_time_1e18_per_ohm_m_s": {"300 K": [22, 22, 25, 63], "600 K": [25, 25, 27, 63], "900 K": [30, 30, 31, 61]}, "conductivity_over_relaxation_time_by_axis_1e18_per_ohm_m_s": {"a": {"300 K": [28, 28, 32, 80], "600 K": [32, 33, 35, 79], "900 K": [39, 39, 41, 77]}, "c": {"300 K": [9.2, 9.4, 11, 31], "600 K": [9.6, 9.8, 12, 30], "900 K": [10, 10, 12, 29]}}, "undoped_seebeck_coefficient_microvolt_per_K": {"300 K": -28, "600 K": -35, "900 K": -32}, "undoped_seebeck_coefficient_with_scattering_by_density_of_states_microvolt_per_K": {"300 K": -3, "600 K": 12, "900 K": 21}, "undoped_seebeck_coefficient_by_axis_microvolt_per_K": {"a": {"300 K": -24, "600 K": -26, "900 K": -20}, "c": {"300 K": -54, "600 K": -94, "900 K": -123}}, "undoped_conductivity_over_relaxation_time_1e18_per_ohm_m_s": {"300 K": 22, "600 K": 25, "900 K": 29}, "undoped_conductivity_over_relaxation_time_by_axis_1e18_per_ohm_m_s": {"a": {"300 K": 28, "600 K": 32, "900 K": 39}, "c": {"300 K": 9.2, "600 K": 9.5, "900 K": 10}}, "undoped_carriers_of_each_sign_per_cm3": {"300 K": 1.4e+20, "600 K": 1.7e+20, "900 K": 2.2e+20}, "fermi_level_above_the_conduction_band_bottom_eV": {"300 K": [0.11, 0.11, 0.14, 0.34], "600 K": [0.1, 0.1, 0.13, 0.33], "900 K": [0.09, 0.09, 0.12, 0.31]}, "conductivity_mass_in_electron_masses": {"300 K": [0.39, 0.39, 0.39, 0.45], "600 K": [0.4, 0.4, 0.41, 0.47], "900 K": [0.43, 0.43, 0.44, 0.51]}, "seebeck_mass_in_electron_masses": {"300 K": [0.95, 0.95, 0.97, 1.2], "600 K": [1.0, 1.0, 1.0, 1.1], "900 K": [1.0, 1.1, 1.1, 1.1]}, "highest_power_factor_over_relaxation_time_1e10_W_per_m_K2_s": {"300 K": 6.4, "600 K": 20, "900 K": 36}, "doping_at_that_power_factor_per_cm3": {"300 K": 1e+21, "600 K": 1e+21, "900 K": 1e+21}, "seebeck_coefficient_at_that_power_factor_microvolt_per_K": {"300 K": -32, "600 K": -57, "900 K": -76}, "overlap_of_these_bands_eV": 0.3}, "ground_state": {"method": "r²SCAN+rVV10", "program": "dft", "energy_above_hull_meV_per_atom": 0, "magnetic_order": "none"}, "notes_on_the_results": {"notes": ["The undoped crystal's own electrons and holes change the coefficient by 10 μV/K or more up to 10²⁰ per cm³ at 300 K, up to 10²⁰ at 600 K and up to 10²¹ at 900 K, and the second set's often at heavier doping and lower temperature too. Those values hang on the overlap, and on giving electrons and holes the same relaxation time. r²SCAN can close a real gap.", "The bands have an overlap of 0.30 eV, against an overlap of 0.32 eV without spin–orbit coupling. A narrow gap or an overlap can change much with the method, and these results with it.", "Within 0.3 eV of their bottom, the conduction bands have minima at M (3 valleys) and at A (one valley, shared by 2 bands, 0.09 eV higher). Valleys with a barrier of under 15 meV between them count as one. Where two bands cross, the interpolation can make the crossing look like a valley.", "The sums count the calculated bands' states within 1.2 eV of the band edges, with BoltzTraP2's limit on the Fermi function's argument (fd._FD_XMAX) set to 60. For the second set, our script finds the mean squared velocity at each energy in bins of 0.005 meV, on up to eight randomly shifted k-meshes.", "BoltzTraP2 interpolated the bands from 655 k-points that symmetry leaves distinct, and misses further points near the edges by about 4 meV. The crystal's lattice planes lie up to 9.0 Å apart, so each k-point near a band edge was put on a line of 16 across the zone, at right angles to those planes. As a check, the sums were repeated with lines of half as many, and with a Fourier series that is smoother from one line to the next, and on a coarser mesh of the interpolated bands, each time with other random shifts. That changes the given tables of Seebeck coefficients and conductivities by 2% or less, with a coefficient's size taken as at least 86 μV/K and at most 500.", "If the real crystal has a gap, even HSE06 may leave it too narrow or closed, since the structure was relaxed without one, which can move the bonds that set it.", "The undoped values hang on the overlap, and the coefficient above all on the assumption that electrons and holes have the same relaxation time. At 600 and 900 K the two sets disagree even in its sign, so the bands alone don't settle it.", "The highest power factor is sought among the dopings of 10¹⁷ to 10²¹ per cm³ that give the coefficient the carriers' own sign, and leave the Fermi level within 0.5 eV of the overlap. At 300, 600 and 900 K it is still rising at one of those limits. At 300, 600 and 900 K its coefficient is under 100 μV/K in size, so the carriers' own conduction of heat would leave a poor thermoelectric."]}, "run_times": {"this_property": ["r²SCAN single point, 2 runs (6 atoms): 5 s (75 k-points) and 11 s (726 k-points) on 4 vCPUs (AMD EPYC).", "r²SCAN single point with band energies, 3 runs (6 atoms, 405 k-points): from 8 s (bands at 25 k-points) to 13 s (bands at 147 k-points) on 4 vCPUs (AMD EPYC), summing to 30 s.", "r²SCAN single point with band energies (6 atoms, 405 k-points, bands at 414 k-points): 8 s on 16 vCPUs (AMD EPYC).", "r²SCAN+SOC single point with band energies, 4 runs (6 atoms, 500 k-points): from 12 s (bands at 36 k-points) to 20 s (bands at 113 k-points) on 16 vCPUs (AMD EPYC), summing to 64 s.", "r²SCAN+SOC single point with band energies, 2 runs (6 atoms, 500 k-points): 53 s (bands at 157 k-points) and 57 s (bands at 158 k-points) on 4 vCPUs (Intel Xeon).", "BoltzTraP2, band interpolation and Boltzmann transport, 4 runs (6 atoms, 7 bands): from 23 s to 83 s (both of those: 655 irreducible k-points) on 4 vCPUs (AMD EPYC), summing to 3.3 min.", "BoltzTraP2, band interpolation and search for valleys (6 atoms, 7 bands, 346 irreducible k-points): 15 s on 4 vCPUs (Intel Xeon).", "Together these used 44 vCPU-minutes."]}}